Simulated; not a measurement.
{"formula": "C6H8ClN3O5", "space_group": "P-1", "property": "spin–orbit splittings at the band edges", "method": {"name": "r²SCAN with spin–orbit coupling", "program": "dft", "known_error": "In our tests on 11 semiconductors with no atom heavier than tellurium, r²SCAN's split-off energies were typically 5% under the measured ones (in Carrier and Wei, arXiv:cond-mat/0403409), while its gaps are usually too narrow, and its spin splittings have had only one test against measurement (Sakano et al., arXiv:1205.3005)."}, "notes": ["The bands, and so the gap, were made self-consistent with spin–orbit coupling, with no atom moved.", "The crystal has an inversion, which with time reversal keeps every level twofold, so no band's spins are split.", "Coordinates of k are in the reciprocal axes of the conventional cell.", "The remaining notes are on the crystal's structure and ground state.", "In a crystal of molecules, the gap in r²SCAN+rVV10 was typically 35 to 45% narrower than by G₀W₀ in our tests."], "values": {"r²SCAN_gap_without_the_coupling_eV": 3.39, "r²SCAN_gap_with_the_coupling_eV": 3.39, "valence_top_at": "zone-boundary point k = (0.5, 0.5, 0.5)", "conduction_bottom_at": "Γ", "valence_spin_splitting_meV": 0, "valence_spin_splitting_coefficient_α_eV_Å": 0, "conduction_spin_splitting_meV": 0, "conduction_spin_splitting_coefficient_α_eV_Å": 0}, "structure": {"cell": {"a": 7.064, "b": 7.82, "c": 8.587, "alpha": 72.96, "beta": 77.11, "gamma": 86.51}, "sites": [["C", "2i", 0.1136, 0.4255, 0.2132], ["C", "2i", 0.1552, 0.5908, 0.0937], ["C", "2i", 0.1921, 0.2794, 0.163], ["C", "2i", 0.2705, 0.6085, 0.934], ["C", "2i", 0.306, 0.2966, 1.0011], ["C", "2i", 0.3484, 0.4602, 0.8828], ["H", "2i", 0.0109, 0.7966, 0.1969], ["H", "2i", 0.0263, 0.4152, 0.3365], ["H", "2i", 0.0439, 0.1551, 0.5652], ["H", "2i", 0.1666, 0.1469, 0.2499], ["H", "2i", 0.2481, 0.21, 0.5751], ["H", "2i", 0.3547, 0.8552, 0.7441], ["H", "2i", 0.3623, 0.1766, 0.9689], ["H", "2i", 0.4372, 0.4733, 0.7596], ["O", "2i", 0.1102, 0.2132, 0.6233], ["O", "2i", 0.1855, 0.8924, 0.5025], ["O", "2i", 0.3067, 0.6273, 0.436], ["O", "2i", 0.4438, 0.9081, 0.2678], ["O", "2i", 0.4971, 0.789, 0.5415], ["N", "2i", 0.1047, 0.7608, 0.0967], ["N", "2i", 0.1788, 0.8795, 0.9569], ["N", "2i", 0.2786, 0.7886, 0.8598], ["Cl", "2i", 0.3576, 0.8027, 0.435]], "relaxed_in": "r²SCAN+rVV10", "starting_structure": "a measured one from the Crystallography Open Database"}, "ground_state": {"method": "r²SCAN+rVV10", "program": "dft", "energy_above_hull_meV_per_atom": 575, "magnetic_order": "none"}, "notes_on_the_results": {"notes": ["Without the coupling, neither edge is a threefold level that lies clear of the other bands, so no split-off energy is given.", "The remaining notes are on the crystal's structure and ground state.", "Its volume ends 10% smaller than in the measured structure from which it began. The calculation leaves out thermal and zero-point expansion."]}, "run_times": {"this_property": ["r²SCAN single point, 2 runs (46 atoms): 7 s (24 k-points) and 16 s (96 k-points) on 16 vCPUs.", "r²SCAN single point with band energies, 2 runs (46 atoms, 24 k-points): 10 s (bands at 44 k-points) and 14 s (bands at 105 k-points) on 16 vCPUs (AMD EPYC).", "r²SCAN+SOC single point with band energies (46 atoms, 24 k-points, with a search for the band edges over many further k-points): 13 s on 16 vCPUs (AMD EPYC).", "Together these used 16 vCPU-minutes."]}}